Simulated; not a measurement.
{"property": "core-level binding energies and their shifts (XPS)", "surface": "hydroxylated α-Al₂O₃(0001), with 5.1 terminal OH and 5.1 bridging OH per nm²", "species": "EtOH (ethanol), adsorbed whole. Its O is bonded to 1 Al of the surface. It donates 1 hydrogen bond. Within the slab 1 O–H bond opened and 1 O–H bond formed.", "structure_from": "r²SCAN+rVV10 in our DFT code relaxed it, after a search with a learned potential. It's the lowest structure found in which the adsorbate stays whole, and its reactions, which may lead lower, weren't searched for. In that functional it lies at -1.25 eV from the clean slab and the free adsorbate.", "series": ["Core levels after adsorption of water and the alcohols, ROH, on hydroxylated α-Al₂O₃(0001), with 5.1 terminal OH and 5.1 bridging OH per nm², changing the group R", "Core levels after adsorption of EtOH on α-Al₂O₃(0001), changing how the surface is ended"], "slab": "The slab was cut from the bulk crystal, with 4 Al–O₃–Al layers, of which the lowest is held. Water was split on it, at places that were sought with the learned potential PET-MAD and ranked in r²SCAN+rVV10. Its back has the same ending, which is held too. Here its cell has 34 H, 99 O, 56 Al and 2 C in all, on 1.37 nm², which makes 0.73 of the added species per nm².", "definition": "A binding energy is the energy that takes one electron out of that atom's core shell, with the other electrons relaxed and the nuclei held, as in the main line of an X-ray photoelectron spectrum (XPS). It counts from the clean face's vacuum level, with the substrate's own lines held where they are on the clean face, as spectra are aligned in practice. A measured spectrum counts from the sample's Fermi level, and so lies several eV lower, so it's the distances between the lines here, the substrate's included, that compare with one. A shift is this line less the other, so that a positive one is a higher binding energy. Its initial-state part is the change in the depth of the shell's Kohn–Sham level without a hole, and its final-state part is the rest, which is negative where the hole is better screened. Satellites, multiplets and vibrations are left out.", "method": "Plane-wave PAW DFT in VASP 6.6.1, in r²SCAN, HSE06 and PBEsol, all on that one structure, with a cutoff of 450 eV, real-space projectors, Gaussian smearing of 0.05 eV, the Γ point, and the Coulomb kernel cut off across the vacuum. The PAW files are H, O, Al_GW and C. Each energy is the difference of two self-consistent total energies, with and without the hole (ΔSCF). The hole is spherical and has no spin, and the rest of the core is frozen. The runs have no spin. The electron leaves the slab. Our own classical correction turns the thin slab, with a hole in every cell, into a thick solid with one hole. It treats the hole as a charge in a layered dielectric (after Komsa and Pasquarello, Phys. Rev. Lett. 110, 095505, 2013), whose permittivity is the slab's own answer to a field in r²SCAN. With a hole the bands' fillings are held, with few or no empty bands, so VASP's warnings of too few bands and of their order are expected. The energy is minimised until a step gains under 3 meV, or for at most 16 steps (twice, if those still gain over 30), in PBEsol from the ground state's orbitals, and then in each other functional from the last one's. That aims at the state which grows out of the ground state, though where the hole pulls an empty level down, electrons can drift into it. Charges are Bader's, from critic2, and count the hole's own. They're only a rough guide to a shift, since a hole makes its atom's basin swell, and the border between two atoms of one element moves easily. So a species' gain of Bader electrons overstates what the hole draws from the slab, most of all where its atom is bonded to the surface. A bond here is a distance within about 0.4 Å of the sum of two covalent radii.", "scale": "The calculation gives only differences, so each functional is made to match one measured line of each element, which no shift depends on: O 1s at 539.9 eV in H2O gas (as given by Ozaki et al., 2016); C 1s at 290.84 eV in CH4 gas (as given by Wang and Chong, 2025); Al 2p3/2 at 72.7 eV from the Fermi level in aluminium (as given by Preobrajenski et al., 2021), with HSE06 made to match r²SCAN on AlCl3 gas instead. ", "known_errors": "Our lab check was on OH, water and small molecules on oxides, half of them on TiO₂. r²SCAN missed 14 measured shifts between two lines of one element in one sample by 0.30 eV on average, or 11% of their mean size (HSE06 by 0.31 eV and PBEsol by 0.29 eV), and by 1.1 at most, and had the right sign in 14 of the 14 of 0.2 eV or more. It missed 4 distances between lines of unlike elements by 0.34 eV on average, or 0.16% (HSE06 by 0.26 eV and PBEsol by 0.53 eV), and by 0.5 at most. That met our own marks. The scale of Al is set in a metallic crystal, and carries over to other materials less well. On such scales r²SCAN's binding energies of gases were off from measurements by -0.1 to +0.1 eV for Sn, -1.2 to -0.3 eV for Ti, -1.1 to -0.3 eV for Cr, +0.3 to +0.4 eV for Fe and +0.2 to +0.9 eV for Co (at most 0.3%), and no other element was tested. A distance between such a line and another element's has that error too, and shifts between like compounds should be surer. On the molecules by which we chose the PAW files, r²SCAN's shifts differed on average from those of all-electron PySCF, whose whole core relaxes, by 0.03 eV for O (2%; 8 molecules; 0.05 eV in the final-state part alone), 0.05 eV for C (1%; 10 molecules; 0.03 eV in the final-state part alone) and 0.15 eV for Al (6%; 6 molecules; 0.09 eV in the final-state part alone). In tests on a few insulators and semiconductors, a line moved by 0.03 eV on average and 0.16 at most with the holes twice as far apart, at the same coverage (21 holes, in PBEsol); by 0.03 eV on average and 0.10 at most with a thicker slab (9 holes, in PBEsol); by 0.01 eV on average and 0.08 at most with a finer k-mesh (15 holes, in PBEsol); by 0.03 eV on average and 0.13 at most with a cutoff of 600 eV and exact projectors (9 holes, in r²SCAN). Between our thin slabs of one compound, the distance of the substrate's own lines from each other varies by up to about 0.4 eV (0.7 in SrTiO₃). No shift of a surface species from a free molecule was checked against measurements, and such a one also has the error of the face's vacuum level. The lines are for this coverage, and include the field of the species in the other cells. In three PBEsol tests outside metals, a quarter of the coverage moved a line by 0.14 to 0.37 eV, or 14 to 27% of the species' change to the vacuum level. A line also depends on its structure: bonds 0.02 Å shorter moved one molecule's Hf 4f by 0.22 eV.", "substrate": {"about": "Its own lines are of a hole on one atom near the clean slab's middle, which is only 6 Å under its outermost atoms, moved by their initial-state shifts to the mean of that element's atoms there.", "binding_energy_eV": {"Al 2p3/2": {"r²SCAN": 79.81, "HSE06": 79.76, "PBEsol": 79.46}, "O 1s": {"r²SCAN": 536.52, "HSE06": 536.49, "PBEsol": 536.51}}, "electronic_permittivity_in_the_slab's_middle_in_r²SCAN": 3.1, "change_of_the_vacuum_level_from_the_clean_face's_in_r²SCAN_eV": -1.09}, "lines": [{"line": "O 1s", "atom": "O1", "which_is": "O in EtOH, bonded to H and C, and to Al of the surface", "atoms_like_it_with_itself": 1, "bond_lengths_ang": {"H": [0.99], "C": [1.45], "surface Al": [1.99]}, "hydrogen_bonds": ["donated to O, 1.91 Å from the H"], "height_over_the_clean_face's_outermost_heavy_atom_ang": -0.1, "binding_energy_eV": {"r²SCAN": 539.95, "HSE06": 539.98, "PBEsol": 539.84}, "shifts": [{"from": "the substrate's own line", "eV": {"r²SCAN": 3.43, "HSE06": 3.49, "PBEsol": 3.33}, "initial-state_part_in_r²SCAN_eV": 2.66, "final-state_part_in_r²SCAN_eV": 0.77}, {"from": "free EtOH's O bonded to H and C", "eV": {"r²SCAN": 1.18, "HSE06": 1.22, "PBEsol": 1.01}, "initial-state_part_in_r²SCAN_eV": 2.7, "final-state_part_in_r²SCAN_eV": -1.52}], "in_r²SCAN": {"bader_charge_without_and_with_the_hole_e": [-1.31, -0.81], "species'_gain_of_bader_electrons_with_the_hole": 0.15, "correction_for_the_hole's_images_already_included_eV": 2.63}}, {"line": "C 1s", "atom": "C2", "which_is": "C in EtOH, bonded to 2 H, O and C", "atoms_like_it_with_itself": 1, "bond_lengths_ang": {"H": [1.09, 1.09], "O": [1.45], "C": [1.51]}, "height_over_the_clean_face's_outermost_heavy_atom_ang": 1.2, "binding_energy_eV": {"r²SCAN": 293.33, "HSE06": 293.43, "PBEsol": 293.17}, "shifts": [{"from": "free EtOH's C bonded to 2 H, O and C", "eV": {"r²SCAN": 0.99, "HSE06": 1.05, "PBEsol": 0.81}, "initial-state_part_in_r²SCAN_eV": 2.02, "final-state_part_in_r²SCAN_eV": -1.03}], "in_r²SCAN": {"bader_charge_without_and_with_the_hole_e": [0.49, -0.58], "species'_gain_of_bader_electrons_with_the_hole": 0.12, "correction_for_the_hole's_images_already_included_eV": 2.76}}, {"line": "C 1s", "atom": "C3", "which_is": "C in EtOH, bonded to 3 H and C", "atoms_like_it_with_itself": 1, "bond_lengths_ang": {"H": [1.09, 1.09, 1.09], "C": [1.51]}, "height_over_the_clean_face's_outermost_heavy_atom_ang": 1.1, "binding_energy_eV": {"r²SCAN": 291.36, "HSE06": 291.42, "PBEsol": 291.23}, "shifts": [{"from": "free EtOH's C bonded to 3 H and C", "eV": {"r²SCAN": 0.63, "HSE06": 0.67, "PBEsol": 0.46}, "initial-state_part_in_r²SCAN_eV": 1.72, "final-state_part_in_r²SCAN_eV": -1.09}], "in_r²SCAN": {"bader_charge_without_and_with_the_hole_e": [-0.05, -1.13], "species'_gain_of_bader_electrons_with_the_hole": 0.09, "correction_for_the_hole's_images_already_included_eV": 2.75}}, {"line": "Al 2p3/2", "atom": "Al4", "which_is": "surface Al bonded to 4 O, and to O of the species", "atoms_like_it_with_itself": 1, "bond_lengths_ang": {"O": [1.73, 1.77, 1.92, 1.93], "species O": [1.99]}, "height_over_the_clean_face's_outermost_heavy_atom_ang": -1.6, "binding_energy_eV": {"r²SCAN": 80.55, "HSE06": 80.56, "PBEsol": 80.22}, "shifts": [{"from": "the substrate's own line", "eV": {"r²SCAN": 0.74, "HSE06": 0.79, "PBEsol": 0.76}, "initial-state_part_in_r²SCAN_eV": 0.4, "final-state_part_in_r²SCAN_eV": 0.34}], "in_r²SCAN": {"bader_charge_without_and_with_the_hole_e": [2.5, 2.97], "correction_for_the_hole's_images_already_included_eV": 2.43}}, {"line": "O 1s", "atom": "O5", "which_is": "surface O bonded to 3 Al", "atoms_like_it_with_itself": 1, "bond_lengths_ang": {"Al": [1.77, 1.83, 1.91]}, "hydrogen_bonds": ["accepted from O, 1.60 Å from the H"], "height_over_the_clean_face's_outermost_heavy_atom_ang": -2.3, "binding_energy_eV": {"r²SCAN": 536.42, "HSE06": 536.39, "PBEsol": 536.44}, "shifts": [{"from": "the substrate's own line", "eV": {"r²SCAN": -0.11, "HSE06": -0.1, "PBEsol": -0.07}, "initial-state_part_in_r²SCAN_eV": -0.27, "final-state_part_in_r²SCAN_eV": 0.16}], "in_r²SCAN": {"bader_charge_without_and_with_the_hole_e": [-1.63, -0.94], "correction_for_the_hole's_images_already_included_eV": 2.37}}, {"line": "O 1s", "atom": "O6", "which_is": "surface O bonded to 2 H and Al", "atoms_like_it_with_itself": 1, "bond_lengths_ang": {"H": [0.97, 1.02], "Al": [1.93]}, "hydrogen_bonds": ["donated to O, 1.60 Å from the H"], "height_over_the_clean_face's_outermost_heavy_atom_ang": -0.3, "binding_energy_eV": {"r²SCAN": 539.8, "HSE06": 539.82, "PBEsol": 539.61}, "shifts": [{"from": "the substrate's own line", "eV": {"r²SCAN": 3.28, "HSE06": 3.33, "PBEsol": 3.1}, "initial-state_part_in_r²SCAN_eV": 2.14, "final-state_part_in_r²SCAN_eV": 1.14}], "in_r²SCAN": {"bader_charge_without_and_with_the_hole_e": [-1.37, -0.85], "correction_for_the_hole's_images_already_included_eV": 2.53}}], "agreement_of_the_functionals": {"shifts_whose_sign_they_agree_on": 6, "shifts_whose_sign_they_disagree_on": 0, "other_shifts_within_0.1_eV_of_zero_in_one_or_more": 1, "their_mean_span": "0.16 eV, or 11% of the shifts' mean size"}, "clean_face's_top_atoms'_binding_energies_in_r²SCAN_eV": ["O bonded to H and Al, 0.0 Å deep: 537.04", "Al bonded to 4 O, 1.7 Å deep: 79.44", "O bonded to H and 3 Al, 2.2 Å deep: 539.09", "Al bonded to 6 O, 3.3 Å deep: 79.55", "O bonded to 3 Al, 2.4 Å deep: 536.26"], "structure": {"about": "In Å, with z along the outward normal. The atoms with lines are numbered, and the rest of the species and the slab's nearest atoms follow.", "cell_ang": [[12.576, 0.0, 0.0], [-6.288, 10.891, 0.0], [0.0, 0.0, 24.0]], "atoms": ["O1 0.00 0.00 0.00", "C2 -0.55 0.24 1.32", "C3 -1.80 1.08 1.19", "Al4 0.15 1.31 -1.49", "O5 2.25 3.33 -2.22", "O6 1.07 2.36 -0.16", "H -2.59 0.52 0.69", "H -1.59 2.01 0.66", "H -2.16 1.36 2.19", "H 0.21 0.74 1.92", "H -0.77 -0.74 1.76", "H 0.30 -0.93 -0.10", "H 1.78 1.90 0.31", "H 1.57 2.96 -0.83", "O 1.52 0.65 -2.30", "O -0.35 2.83 -2.25", "Al 3.55 4.39 -1.64", "Al 2.64 1.79 -3.13", "Al 0.81 3.85 -3.36", "O 0.87 -2.75 0.04", "O -1.31 0.27 -2.19", "H -1.89 0.12 -1.43", "O 0.58 -1.75 -2.36", "O -3.57 -1.66 0.12", "H -4.27 2.33 0.71", "O 1.22 2.30 -4.41", "O 0.58 5.37 -2.25", "H 1.22 -3.24 0.78", "O 3.69 2.77 -4.42", "H 2.62 -1.45 -1.35", "O 1.96 5.02 -4.42", "O 4.20 1.34 -2.32", "O 5.07 3.79 -2.30", "Al 0.91 -3.28 -1.62", "O 3.29 6.01 -2.30", "O 3.59 4.49 0.08"]}, "run_times": ["the ground state of a slab in VASP, in PBEsol and then r²SCAN and then HSE06, with its answer to a field (191 atoms): 2,148 s on 16 vCPUs (Intel Xeon).", "a core hole of a slab in VASP, in PBEsol and then r²SCAN and then HSE06, 6 runs (191 atoms): 1,147 to 1,700 s each on 16 vCPUs (AMD EPYC, Intel Xeon)."]}